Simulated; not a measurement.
{"formula": "SrMn2F6", "space_group": "C2/m", "property": "infrared spectrum", "method": {"name": "r²SCAN+U (U = 1.7 eV on Mn), from the harmonic vibrations at Γ and the Born charges, with those charges from Berry phases, and with the electronic permittivity in HSE06", "program": "dft", "known_error": "In our tests of r²SCAN on 200 measured infrared and Raman lines of 41 crystals, half of the frequencies were within 1.6% and nine in ten within 7%, soft ones worst, but no intensity was compared with a measurement; none of those tests was on a magnet."}, "notes": ["In our tests HSE06's electronic permittivity was 5% below the measured one in MnO, and 7 to 25% below PBEsol+U's in four oxides.", "By symmetry, the optical modes are 8Ag + 4Bg, seen in Raman spectra alone; and 4Au + 8Bu, seen in infrared spectra alone.", "Only a few kinds of bond are examined in naming a mode's motion, so it may also stretch others.", "The magnetic order has less symmetry than the atoms, and the modes are averaged over its domains, so any splitting that it causes is left out.", "The lines are at their harmonic, transverse frequencies. Stability away from Γ wasn't calculated. Intensities are areas, averaged over directions and for a mole of the formula as it's written. A relative one has the largest as 100, and is null where symmetry forbids the line. Brackets give the direction of the field that is absorbed. Only the main shares of the kinetic energy are given.", "The remaining notes are on the crystal's structure and ground state.", "In our tests on five chlorides and bromides, the gap in r²SCAN with a U was up to 1.5 eV too narrow. We have tested no fluoride, whose gap may be several eV too narrow.", "r²SCAN+U can choose the wrong magnetic order, or give one to a crystal that really has none."], "caution": "Some of these results are doubtful; see the notes after them.", "values": {"infrared_active_lines": 12, "strongest_line_cm-1": 360, "its_intensity_km_per_mol": 447, "total_intensity_km_per_mol": 2039, "highest_polar_longitudinal_frequency_cm-1": 482, "lines": [{"frequency_cm-1": 65, "symmetry": "Bu (⊥ b)", "relative_intensity": 17, "raman_active": false, "kinetic_energy": "F 55%, Sr 36%"}, {"frequency_cm-1": 78, "symmetry": "Bg", "relative_intensity": null, "raman_active": true, "kinetic_energy": "F 98%"}, {"frequency_cm-1": 101, "symmetry": "Au (∥ b)", "relative_intensity": 2, "raman_active": false, "kinetic_energy": "Sr 52%, F 28%, Mn 20%"}, {"frequency_cm-1": 106, "symmetry": "Ag", "relative_intensity": null, "raman_active": true, "kinetic_energy": "F 68%, Mn 32%"}, {"frequency_cm-1": 131, "symmetry": "Au (∥ b)", "relative_intensity": 12, "raman_active": false, "kinetic_energy": "F 74%, Mn 24%"}, {"frequency_cm-1": 135, "symmetry": "Bg", "relative_intensity": null, "raman_active": true, "kinetic_energy": "Mn 85%"}, {"frequency_cm-1": 145, "symmetry": "Ag", "relative_intensity": null, "raman_active": true, "kinetic_energy": "F 85%, Mn 15%"}, {"frequency_cm-1": 149, "symmetry": "Bu (⊥ b)", "relative_intensity": 16, "raman_active": false, "kinetic_energy": "F 59%, Sr 27%"}, {"frequency_cm-1": 171, "symmetry": "Bu (⊥ b)", "relative_intensity": 22, "raman_active": false, "kinetic_energy": "Sr 51%, F 46%"}, {"frequency_cm-1": 210, "symmetry": "Ag", "relative_intensity": null, "raman_active": true, "kinetic_energy": "F 67%, Mn 33%"}, {"frequency_cm-1": 228, "symmetry": "Bu (⊥ b)", "relative_intensity": 40, "raman_active": false, "kinetic_energy": "F 73%, Mn 26%", "motion": "stretches Mn–F"}, {"frequency_cm-1": 235, "symmetry": "Bu (⊥ b)", "relative_intensity": 2, "raman_active": false, "kinetic_energy": "F 54%, Sr 26%, Mn 20%"}, {"frequency_cm-1": 242, "symmetry": "Ag", "relative_intensity": null, "raman_active": true, "kinetic_energy": "F 67%, Mn 33%", "motion": "stretches Mn–F"}, {"frequency_cm-1": 250, "symmetry": "Ag", "relative_intensity": null, "raman_active": true, "kinetic_energy": "Mn 57%, F 43%"}, {"frequency_cm-1": 257, "symmetry": "Bg", "relative_intensity": null, "raman_active": true, "kinetic_energy": "F 96%"}, {"frequency_cm-1": 257, "symmetry": "Au (∥ b)", "relative_intensity": 85, "raman_active": false, "kinetic_energy": "F 78%, Sr 18%"}, {"frequency_cm-1": 307, "symmetry": "Ag", "relative_intensity": null, "raman_active": true, "kinetic_energy": "F 96%", "motion": "stretches Mn–F"}, {"frequency_cm-1": 330, "symmetry": "Bu (⊥ b)", "relative_intensity": 89, "raman_active": false, "kinetic_energy": "F 71%, Mn 28%", "motion": "stretches Mn–F"}, {"frequency_cm-1": 358, "symmetry": "Au (∥ b)", "relative_intensity": 58, "raman_active": false, "kinetic_energy": "F 83%, Mn 17%", "motion": "stretches Mn–F"}, {"frequency_cm-1": 360, "symmetry": "Bu (⊥ b)", "relative_intensity": 100, "raman_active": false, "kinetic_energy": "F 72%, Mn 28%", "motion": "stretches Mn–F"}, {"frequency_cm-1": 389, "symmetry": "Bu (⊥ b)", "relative_intensity": 14, "raman_active": false, "kinetic_energy": "F 98%", "motion": "stretches Mn–F"}, {"frequency_cm-1": 404, "symmetry": "Ag", "relative_intensity": null, "raman_active": true, "kinetic_energy": "F 80%, Mn 20%", "motion": "stretches Mn–F"}, {"frequency_cm-1": 406, "symmetry": "Bg", "relative_intensity": null, "raman_active": true, "kinetic_energy": "F 91%", "motion": "stretches Mn–F"}, {"frequency_cm-1": 440, "symmetry": "Ag", "relative_intensity": null, "raman_active": true, "kinetic_energy": "F 94%", "motion": "stretches Mn–F"}]}, "structure": {"cell": {"a": 10.799, "b": 4.085, "c": 7.48, "beta": 120.36}, "sites": [["Sr", "2a", 0, 0, 0], ["Mn", "4i", 0.1753, 0, 0.6046], ["F", "4i", 0.0174, 0, 0.6877], ["F", "4i", 0.2692, 0, 0.3973], ["F", "4i", 0.351, 0, 0.8973]], "relaxed_in": "r²SCAN+U (U = 1.7 eV on Mn)", "starting_structure": "a calculated one from the Alexandria database"}, "ground_state": {"method": "r²SCAN+U", "program": "dft", "energy_above_hull_meV_per_atom": 39, "magnetic_order": "antiferromagnetic"}, "notes_on_the_results": {"notes": ["The second strongest line, at 330 cm⁻¹, is 89% as strong as the strongest, so a small error could make them change places.", "The Born charges, as means over directions and each element's atoms, are 2.42 for Sr, 2.23 for Mn and −1.15 for F. A line's dipole needn't follow from the mean Born charges, since their principal values run from −1.59 to −0.64 for F."]}, "run_times": {"this_property": ["r²SCAN+U finite-difference Γ-point phonons with their ground state (18 atoms, 36 k-points, spin-polarised): 4.1 min on 16 vCPUs (Intel Xeon).", "r²SCAN+U single point with Berry-phase polarisation, 28 runs (18 atoms, 48 k-points, spin-polarised): 14 to 48 s each on 16 vCPUs, summing to 14 min.", "HSE06 single point (18 atoms, 12 k-points, spin-polarised): 31 s on 16 vCPUs (Intel Xeon).", "HSE06 DFPT permittivity and Born charges with their ground state (18 atoms, 12 k-points, further k-points of its own for the field's response, spin-polarised): 15 min on 16 vCPUs (Intel Xeon).", "Together these used 9.0 vCPU-hours."]}}